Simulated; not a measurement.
{"formula": "BaAgAuS2", "space_group": "Cmme", "property": "spin–orbit splittings at the band edges", "method": {"name": "r²SCAN with spin–orbit coupling", "program": "dft", "known_error": "In our tests on 11 semiconductors with no atom heavier than tellurium, r²SCAN's split-off energies were typically 5% under the measured ones (in Carrier and Wei, arXiv:cond-mat/0403409), while its gaps are usually too narrow, and its spin splittings have had only one test against measurement (Sakano et al., arXiv:1205.3005)."}, "notes": ["The bands, and so the gap, were made self-consistent with spin–orbit coupling, with no atom moved.", "The crystal has an inversion, which with time reversal keeps every level twofold, so no band's spins are split.", "Coordinates of k are in the reciprocal axes of the conventional cell.", "The remaining notes are on the crystal's structure and ground state.", "r²SCAN puts Cu's and Ag's filled d levels too high, so such a compound's gap is typically 0.6 to 1.1 eV too narrow, and can close."], "structure": {"cell": {"a": 6.034, "b": 14.048, "c": 5.514}, "sites": [["Ag", "4a", 0.25, 0, 0], ["Ba", "4g", 0, 0.25, 0.2545], ["Au", "4d", 0, 0, 0.5], ["S", "8m", 0, 0.1326, 0.7581]], "relaxed_in": "r²SCAN", "starting_structure": "a calculated one from the Alexandria database"}, "values": {"r²SCAN_gap_without_the_coupling_eV": 1.12, "r²SCAN_gap_with_the_coupling_eV": 1.02, "valence_top_at": "zone-boundary point k = (0, 0, 0.5)", "conduction_bottom_at": "zone-boundary point k = (0, 0, 0.5)", "valence_spin_splitting_meV": 0, "valence_spin_splitting_coefficient_α_eV_Å": 0, "conduction_spin_splitting_meV": 0, "conduction_spin_splitting_coefficient_α_eV_Å": 0}, "ground_state": {"method": "r²SCAN", "program": "dft", "energy_above_hull_meV_per_atom": 37, "magnetic_order": "none"}, "notes_on_the_results": {"notes": ["Without the coupling, neither edge is a threefold level that lies clear of the other bands, so no split-off energy is given."]}, "run_times": {"this_property": ["r²SCAN+SOC single point with band energies (10 atoms, 48 k-points, with a search for the band edges over many further k-points): 19 s on 16 vCPUs (AMD EPYC)."]}}